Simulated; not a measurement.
{"formula": "CsPrMo2O8", "space_group": "Pccm", "property": "band gap", "method": {"name": "HSE06, without phonons or spin–orbit coupling", "program": "our DFT code"}, "notes": ["Real 4f levels can lie within the gap, and absorb light below it.", "Coordinates of k are in the reciprocal axes of the conventional cell.", "The remaining notes are on the crystal's structure and ground state.", "Pr is calculated as trivalent, with its 4f electrons held in the core, so their moment and levels are left out. Its PAW file is pslibrary's, regenerated with an added f projector that was set by agreement with VASP.", "Pr's filled 4f level can really lie above the anions' bands, and narrow the gap greatly. Pr₂O₃'s measured optical gap is 3.9 eV (quoted by Boust et al., arXiv:2110.00400), while in our test HSE06 gave 5.3 with Pr's 4f shell frozen."], "structure": {"cell": {"a": 5.139, "b": 9.659, "c": 8.322}, "sites": [["Cs", "2e", 0, 0, 0.25], ["Pr", "2g", 0, 0.5, 0.25], ["Mo", "4q", 0.4814, 0.2991, 0], ["O", "4q", 0.2581, 0.5711, 0], ["O", "4q", 0.376, 0.862, 0], ["O", "8r", 0.27, 0.3075, 0.1687]], "relaxed_in": "r²SCAN", "starting_structure": "a measured one from the Crystallography Open Database"}, "values": {"band_gap_eV": 5.09, "gap_type": "direct", "valence_top_at": "zone-boundary point k = (0, 0.5, 0)", "conduction_bottom_at": "zone-boundary point k = (0, 0.5, 0)", "least_direct_gap_eV": 5.09}, "ground_state": {"method": "r²SCAN", "program": "our DFT code", "energy_above_hull_meV_per_atom": 0, "band_gap_eV": 4.05, "magnetic_order_without_4f_moments": "none"}, "notes_on_the_results": {"on_the_method": {"known_error": "In our tests on 35 oxides of early transition metals to which it gave over 4 eV, HSE06's gap was always wider than the measured one, mostly an edge of absorption, by 1.0 eV on average."}}, "run_times": {"this_property": ["Our DFT code, HSE06 single point with band energies (24 atoms, 18 k-points, bands at 6 k-points): 2.5 min on 16 vCPUs (AMD EPYC)."]}}